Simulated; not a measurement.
{"formula": "In3GaF6", "space_group": "Fmmm", "property": "infrared spectrum", "method": {"name": "r²SCAN, from the harmonic vibrations at Γ and the Born charges", "program": "dft", "known_error": "In our tests of r²SCAN on 200 measured infrared and Raman lines of 41 crystals, half of the frequencies were within 1.6% and nine in ten within 7%, soft ones worst, but no intensity was compared with a measurement."}, "notes": ["By symmetry, the optical modes are 3Ag + 3B1g + 3B2g + 3B3g, seen in Raman spectra alone; 5B1u + 4B2u + 5B3u, seen in infrared spectra alone; and Au, seen in neither.", "Only a few kinds of bond are examined in naming a mode's motion, so it may also stretch others.", "The lines are at their harmonic, transverse frequencies, and a negative one is imaginary. Stability away from Γ wasn't calculated. Intensities are areas, averaged over directions and for a mole of the formula as it's written. A relative one has the largest as 100, and is null where symmetry forbids the line. Brackets give the direction of the field that is absorbed. Only the main shares of the kinetic energy are given.", "The remaining notes are on the crystal's structure and ground state.", "The gap of a halide in r²SCAN is typically 25 to 35% too narrow, by our tests."], "caution": "Some of these results are doubtful; see the notes after them.", "structure": {"cell": {"a": 7.45, "b": 8.954, "c": 10.651}, "sites": [["In", "4a", 0, 0, 0], ["In", "8f", 0.25, 0.25, 0.25], ["Ga", "4b", 0, 0, 0.5], ["F", "8h", 0, 0.2887, 0], ["F", "16n", 0.1813, 0, 0.3739]], "relaxed_in": "r²SCAN", "starting_structure": "a calculated one from the Alexandria database"}, "values": {"infrared_active_lines": 14, "strongest_line_cm-1": null, "as_calculated_for_the_unstable_structure": {"strongest_line_cm-1": null, "its_intensity_km_per_mol": null, "total_intensity_km_per_mol": 2971, "highest_polar_longitudinal_frequency_cm-1": 497, "lines": [{"frequency_cm-1": -61, "symmetry": "B2u (∥ b)", "relative_intensity": 100, "raman_active": false, "kinetic_energy": "F 45%, In 41%", "motion": "shifts GaF₆ groups"}, {"frequency_cm-1": -46, "symmetry": "B1u (∥ c)", "relative_intensity": 39, "raman_active": false, "kinetic_energy": "F 56%, In 32%"}, {"frequency_cm-1": -38, "symmetry": "B1g", "relative_intensity": null, "raman_active": true, "kinetic_energy": "In 62%, F 38%"}, {"frequency_cm-1": -33, "symmetry": "B3u (∥ a)", "relative_intensity": 27, "raman_active": false, "kinetic_energy": "F 62%, In 30%"}, {"frequency_cm-1": -17, "symmetry": "B3g", "relative_intensity": null, "raman_active": true, "kinetic_energy": "In 80%, F 20%"}, {"frequency_cm-1": 33, "symmetry": "B3u (∥ a)", "relative_intensity": 8, "raman_active": false, "kinetic_energy": "In 93%"}, {"frequency_cm-1": 49, "symmetry": "B2g", "relative_intensity": null, "raman_active": true, "kinetic_energy": "In 69%, F 31%"}, {"frequency_cm-1": 54, "symmetry": "B1u (∥ c)", "relative_intensity": 11, "raman_active": false, "kinetic_energy": "In 96%"}, {"frequency_cm-1": 54, "symmetry": "B3g", "relative_intensity": null, "raman_active": true, "kinetic_energy": "F 80%, In 20%", "motion": "turns GaF₆ groups"}, {"frequency_cm-1": 62, "symmetry": "B2u (∥ b)", "relative_intensity": 12, "raman_active": false, "kinetic_energy": "In 92%"}, {"frequency_cm-1": 66, "symmetry": "B1g", "relative_intensity": null, "raman_active": true, "kinetic_energy": "F 62%, In 38%", "motion": "turns GaF₆ groups"}, {"frequency_cm-1": 87, "symmetry": "B2g", "relative_intensity": null, "raman_active": true, "kinetic_energy": "F 70%, In 30%", "motion": "turns GaF₆ groups"}, {"frequency_cm-1": 108, "symmetry": "B3u (∥ a)", "relative_intensity": 7, "raman_active": false, "kinetic_energy": "F 89%", "motion": "bends GaF₆ groups"}, {"frequency_cm-1": 133, "symmetry": "B1u (∥ c)", "relative_intensity": 4, "raman_active": false, "kinetic_energy": "F 90%", "motion": "bends GaF₆ groups"}, {"frequency_cm-1": 206, "symmetry": "Au", "relative_intensity": null, "raman_active": false, "kinetic_energy": "F 100%", "motion": "bends GaF₆ groups"}, {"frequency_cm-1": 223, "symmetry": "B1g", "relative_intensity": null, "raman_active": true, "kinetic_energy": "F 99%", "motion": "bends GaF₆ groups"}, {"frequency_cm-1": 236, "symmetry": "B3g", "relative_intensity": null, "raman_active": true, "kinetic_energy": "F 100%", "motion": "bends GaF₆ groups"}, {"frequency_cm-1": 249, "symmetry": "B3u (∥ a)", "relative_intensity": 31, "raman_active": false, "kinetic_energy": "Ga 50%, F 47%", "motion": "bends GaF₆ groups"}, {"frequency_cm-1": 254, "symmetry": "Ag", "relative_intensity": null, "raman_active": true, "kinetic_energy": "F 100%", "motion": "bends GaF₆ groups"}, {"frequency_cm-1": 255, "symmetry": "B2u (∥ b)", "relative_intensity": 40, "raman_active": false, "kinetic_energy": "F 54%, Ga 45%", "motion": "bends GaF₆ groups"}, {"frequency_cm-1": 258, "symmetry": "B1u (∥ c)", "relative_intensity": 43, "raman_active": false, "kinetic_energy": "F 54%, Ga 44%", "motion": "bends GaF₆ groups"}, {"frequency_cm-1": 343, "symmetry": "B2g", "relative_intensity": null, "raman_active": true, "kinetic_energy": "F 99%", "motion": "stretches Ga–F antisymmetrically"}, {"frequency_cm-1": 361, "symmetry": "Ag", "relative_intensity": null, "raman_active": true, "kinetic_energy": "F 100%", "motion": "stretches Ga–F antisymmetrically"}, {"frequency_cm-1": 431, "symmetry": "B1u (∥ c)", "relative_intensity": 39, "raman_active": false, "kinetic_energy": "F 74%, Ga 26%", "motion": "stretches Ga–F antisymmetrically"}, {"frequency_cm-1": 440, "symmetry": "B2u (∥ b)", "relative_intensity": 89, "raman_active": false, "kinetic_energy": "F 72%, Ga 28%", "motion": "stretches Ga–F antisymmetrically"}, {"frequency_cm-1": 440, "symmetry": "B3u (∥ a)", "relative_intensity": 57, "raman_active": false, "kinetic_energy": "F 75%, Ga 25%", "motion": "stretches Ga–F antisymmetrically"}, {"frequency_cm-1": 517, "symmetry": "Ag", "relative_intensity": null, "raman_active": true, "kinetic_energy": "F 100%", "motion": "stretches Ga–F symmetrically"}]}}, "ground_state": {"method": "r²SCAN", "program": "dft", "energy_above_hull_meV_per_atom": 96, "magnetic_order": "none"}, "notes_on_the_results": {"notes": ["The mode at 61i cm⁻¹ would give the strongest line if its frequency were real. The second strongest line, at 440 cm⁻¹, is 89% as strong as the strongest, so a small error could make them change places. No line or strength counts as a value, since the structure is unstable.", "The Born charges, as means over directions and each element's atoms, are 1.79 for In, 3.51 for Ga and −1.48 for F. A line's dipole needn't follow from the mean Born charges, since their principal values run from 0.51 to 2.75 for In and from −2.28 to −1.15 for F.", "An imaginary frequency means that in r²SCAN the crystal would distort along that vibration. Moving the atoms along the vibration at 61i cm⁻¹ would lower the space group to Fmm2."]}, "run_times": {"this_property": ["r²SCAN DFPT Γ-point phonons, permittivity and Born charges with their ground state (10 atoms, 144 k-points, further k-points of its own for the field's response): 87 s on 16 vCPUs (Intel Xeon)."]}}